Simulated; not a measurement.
{"host": "amorphous Ti₃₅Al₁₅N₅₀", "what": "The cells of an amorphous conductor, as hosts for diffusing guests.", "lab_check": "Only four hosts' densities were compared with measured ones, and with no pass mark. The main method's was 3% under that of Ta–Si–N (from Pokela et al.'s atomic density, 1991), 7% over that of Ni–P (Ogi et al., 2002), 0.2% under that of CuZr (as quoted in arXiv:2508.11989), and 3% under that of Pd₄Si (as quoted by Rodríguez et al., 2022).", "method": "Plane-wave PAW r²SCAN, with a Gaussian smearing of 0.1 eV. The lattices and values are on a shifted 2×2×2 mesh, and the atoms were last relaxed at the one k-point (¼, ¼, ¼). PBEsol's and RPBE's densities only scale those cells to the same pressure. The states at the Fermi level are a mean over 0.5 eV, of both spins. Neighbours lie within 0.45 Å of the sum of the two covalent radii.", "cells": "3 periodic cells with no surface, chosen from four or five for a low energy and no strong Bragg peak, though so small a cell can be partly ordered or demixed. Learned potentials quenched them from the melt (NEP89, under 1 GPa, at about 400 K/ps; PET-MAD-S 1.6 at about 200 K/ps), with springs to keep hot anions from pairing. The learned PET-MAD-S 1.6 annealed each briefly and kept whichever of 430 or more local disturbances, swaps of unlike atoms among them, lowered it, and r²SCAN relaxed it to about zero stress. Such a glass can still settle further, and a deposited film can be more porous, less pure or crystalline.", "atoms_in_a_cell": {"Al": 18, "N": 60, "Ti": 42}, "in_r²SCAN_without_spin": {"density_g_cm3": 4.16, "one_cell's_rough_bulk_modulus_GPa": 170, "states_at_the_Fermi_level_per_eV_and_atom": 0.29, "mean_Bader_charges_e": {"Al": 2.34, "N": -1.94, "Ti": 1.77}}, "density_g_cm3": {"r²SCAN": 4.16, "PBEsol": 4.21, "RPBE": 4.02}, "neighbours_in_r²SCAN": {"Al around Al": {"count": 0.7, "mean_Å": 2.73}, "N around Al": {"count": 3.93, "mean_Å": 1.91}, "Ti around Al": {"count": 4.0, "mean_Å": 2.96}, "Al around N": {"count": 1.18, "mean_Å": 1.91}, "Ti around N": {"count": 3.52, "mean_Å": 2.1}, "Al around Ti": {"count": 1.71, "mean_Å": 2.96}, "N around Ti": {"count": 5.02, "mean_Å": 2.1}, "Ti around Ti": {"count": 7.33, "mean_Å": 3.05}}, "cells_in_r²SCAN_Å": [{"lattice": [[10.807, 0.081, 0.031], [0.078, 10.971, -0.208], [0.038, -0.211, 11.323]], "atoms": "Al 0.37 6.82 4.77; Al 1.07 5.28 10.04; Al 5.85 7.47 10.29; Al 2.72 5.45 6.95; Al 5.31 6.10 5.32; Al 2.23 2.50 8.04; Al 0.50 10.77 10.11; Al 0.21 4.03 5.99; Al 2.36 4.77 1.13; Al 2.52 2.05 3.10; Al 2.54 5.04 3.85; Al 4.40 7.94 7.76; Al 3.90 3.76 9.60; Al 6.99 2.28 4.77; Al 3.49 6.93 -0.07; Al 3.65 9.62 10.38; Al 1.60 2.21 11.05; Al 1.60 10.63 1.42; N 5.73 7.30 3.70; N 4.30 10.43 8.73; N 8.49 5.34 3.27; N 9.74 2.96 1.88; N 5.46 3.05 10.40; N 0.82 0.99 0.49; N 7.60 3.63 8.58; N 1.83 9.55 9.91; N 8.24 8.24 2.41; N 5.32 7.08 0.75; N 4.29 1.58 2.43; N 3.53 2.19 4.71; N 2.89 6.23 2.25; N 7.93 4.72 0.27; N 8.84 1.55 7.32; N 0.21 0.09 8.50; N 5.60 4.21 1.85; N 10.07 4.98 9.59; N 1.16 10.26 5.96; N 1.41 8.25 4.09; N 5.02 0.43 0.03; N 3.10 1.12 7.16; N 10.86 6.41 2.86; N 1.03 4.14 -0.00; N 10.74 8.17 8.87; N 0.58 2.75 7.29; N 9.66 0.23 5.05; N 1.47 5.34 5.39; N 6.45 5.87 9.62; N 7.15 6.08 5.83; N 1.51 0.49 3.39; N 9.12 0.18 2.42; N 4.34 4.95 4.26; N 3.65 4.89 11.03; N 1.90 3.73 2.67; N 10.14 3.38 4.59; N 10.07 7.57 6.16; N 4.07 7.80 9.72; N 5.91 10.07 3.01; N 3.52 3.86 7.69; N 6.95 0.85 9.42; N 2.66 8.61 7.43; N 1.50 5.88 8.32; N 9.21 7.61 -0.07; N 5.84 8.90 6.93; N 9.51 10.26 10.66; N 9.54 2.22 10.21; N 6.89 8.98 10.11; N 0.42 9.14 1.48; N 2.86 2.15 9.77; N 7.32 1.88 0.92; N 3.19 9.72 0.98; N 4.11 6.60 6.55; N 3.99 10.13 4.97; N 8.39 6.91 8.38; N 1.63 6.81 11.08; N 7.73 9.05 4.98; N 9.42 4.81 6.82; N 6.02 1.09 6.09; N 8.56 9.73 7.70; Ti 7.91 10.13 3.35; Ti 9.54 3.36 8.40; Ti 10.25 6.36 7.86; Ti 7.72 7.16 4.07; Ti 7.92 8.02 6.69; Ti 7.43 5.36 7.69; Ti 10.48 4.32 2.95; Ti 4.83 5.95 2.49; Ti 8.99 0.48 9.07; Ti 2.24 10.48 7.93; Ti 4.38 2.54 6.43; Ti 1.37 7.57 2.27; Ti 7.49 2.62 10.35; Ti 2.60 8.84 5.55; Ti 1.92 7.74 8.96; Ti 9.84 3.99 0.01; Ti 9.27 9.46 1.16; Ti 6.26 8.34 1.96; Ti 6.66 9.93 8.42; Ti 10.50 9.26 7.24; Ti 9.34 1.34 0.80; Ti 9.13 6.57 1.76; Ti 4.80 10.79 6.78; Ti 5.83 5.03 -0.03; Ti 5.06 0.65 4.30; Ti 6.98 1.98 7.69; Ti 8.37 4.47 5.01; Ti 5.64 8.98 4.80; Ti 4.93 3.29 3.49; Ti 4.65 10.70 1.52; Ti 0.45 10.16 4.07; Ti 8.11 10.89 5.95; Ti 2.55 0.55 5.35; Ti 5.44 2.31 0.93; Ti 7.05 -0.13 11.18; Ti 8.83 8.58 9.45; Ti 9.37 1.73 3.65; Ti 0.31 8.16 10.88; Ti 8.44 5.90 10.21; Ti 10.63 1.06 6.77; Ti 4.88 1.15 9.68; Ti 7.70 3.65 1.95"}, {"lattice": [[10.89, 0.011, 0.221], [0.011, 11.003, 0.286], [0.218, 0.29, 10.84]], "atoms": "Al 9.81 5.00 4.90; Al 7.87 0.25 7.65; Al 6.62 7.82 6.20; Al 10.00 6.98 7.08; Al 7.45 10.21 4.46; Al 5.89 5.17 10.13; Al 5.57 10.00 8.07; Al 1.33 10.77 4.81; Al 2.90 8.52 3.38; Al 0.78 3.45 9.96; Al 2.58 0.73 2.19; Al 9.90 10.12 6.34; Al 7.34 10.33 10.61; Al 5.91 8.69 2.78; Al 10.68 7.94 4.04; Al 4.54 11.01 4.44; Al 2.95 5.03 10.89; Al 8.44 8.35 8.62; N 7.33 9.75 8.84; N 7.68 3.84 6.99; N 2.90 10.35 3.84; N 7.18 2.24 4.75; N 8.07 7.15 7.26; N 5.06 5.59 8.44; N 0.76 7.90 9.56; N 0.63 1.76 10.80; N 2.24 4.40 9.29; N 9.30 1.67 2.13; N 4.75 10.69 6.29; N 4.54 4.48 0.83; N 10.02 4.05 0.31; N 6.95 8.87 1.25; N 2.97 0.07 0.46; N 2.67 5.01 3.89; N 6.90 2.61 1.73; N 0.10 6.20 1.00; N 8.75 10.32 3.03; N 1.98 2.53 5.88; N 8.16 10.83 6.07; N 6.06 0.63 10.96; N 5.10 4.04 3.86; N 6.02 0.88 8.00; N 0.15 9.30 0.92; N 10.76 9.65 4.78; N 4.80 2.96 6.61; N 10.15 8.81 7.66; N 8.43 2.61 9.54; N 0.39 10.81 8.94; N 2.66 5.27 6.79; N 3.08 6.89 10.46; N 6.81 8.51 4.50; N 10.60 4.19 3.40; N 4.00 1.93 2.24; N 0.89 1.19 2.99; N 8.98 7.92 10.40; N 1.43 7.45 3.02; N 9.03 10.98 11.12; N 9.16 7.35 2.98; N 6.05 6.08 5.69; N 10.67 6.59 5.40; N 4.49 9.75 9.63; N 7.72 5.10 9.47; N 1.81 3.82 1.35; N 5.23 8.30 7.34; N 10.97 2.78 8.54; N 10.21 3.76 6.22; N 2.77 1.33 8.52; N 5.85 7.14 10.49; N 4.17 8.49 2.03; N 10.70 5.71 8.34; N 10.62 0.96 5.81; N 5.99 6.62 2.56; N 6.07 10.91 3.39; N 8.06 4.86 3.93; N 2.03 10.51 6.62; N 2.70 7.87 7.66; N 5.17 3.05 9.55; N 3.51 7.61 4.98; Ti 4.46 7.75 9.26; Ti 6.61 4.15 5.23; Ti 5.23 2.31 0.66; Ti 8.32 3.95 11.02; Ti 10.44 9.39 10.26; Ti 6.38 4.59 2.24; Ti 7.48 6.73 3.83; Ti 9.82 0.59 3.85; Ti 0.42 2.66 4.66; Ti 9.42 5.35 2.10; Ti 6.96 5.54 7.67; Ti 1.28 7.55 0.65; Ti 4.43 9.89 0.64; Ti 3.97 3.97 8.20; Ti 8.76 2.16 6.04; Ti 0.07 2.81 1.71; Ti 4.65 5.99 4.12; Ti 1.91 6.31 5.10; Ti 4.20 6.51 6.79; Ti 6.84 2.66 8.45; Ti 0.94 1.11 7.23; Ti 8.35 2.92 3.24; Ti 8.90 8.86 1.74; Ti 1.79 0.48 9.99; Ti 1.85 6.46 8.69; Ti 7.21 6.86 0.67; Ti 4.40 6.62 1.19; Ti 4.57 1.11 9.38; Ti 1.15 9.19 7.98; Ti 9.86 1.35 9.49; Ti 1.08 4.06 7.15; Ti 9.40 4.01 8.18; Ti 1.26 5.42 2.52; Ti 3.50 9.11 6.33; Ti 3.42 3.85 5.45; Ti 3.55 3.87 2.46; Ti 7.46 0.60 1.65; Ti 5.67 2.17 3.36; Ti 10.26 0.14 1.36; Ti 5.92 1.42 6.05; Ti 3.38 1.22 6.65; Ti 10.25 6.37 10.32"}, {"lattice": [[10.96, 0.021, -0.093], [0.025, 11.171, -0.128], [-0.097, -0.13, 11.085]], "atoms": "Al 10.22 1.61 5.02; Al 1.14 10.82 7.20; Al 7.75 9.48 4.61; Al 2.70 5.16 7.44; Al 3.03 8.13 6.67; Al 0.86 3.66 3.49; Al 7.62 5.30 8.73; Al 3.50 5.30 4.92; Al 10.33 4.79 0.47; Al 3.11 9.03 9.10; Al 5.27 0.42 3.24; Al 9.09 5.11 2.77; Al 4.91 6.54 8.73; Al 2.28 0.71 3.08; Al 10.74 9.83 4.42; Al 3.74 -0.01 5.91; Al 9.77 2.35 1.58; Al 9.01 9.36 0.02; N 10.70 6.23 6.41; N 6.06 5.63 7.63; N 5.40 0.06 6.72; N 10.43 3.95 2.19; N 3.27 3.58 0.26; N 3.63 5.18 9.04; N 2.46 0.91 7.02; N 8.79 2.58 5.78; N 2.62 6.43 6.18; N 1.21 4.16 7.87; N 10.67 7.55 8.96; N 10.89 1.17 0.57; N 1.95 2.48 2.53; N 6.48 1.73 4.07; N 8.10 5.44 5.54; N 6.32 10.05 3.49; N 9.46 9.95 9.34; N 10.88 0.02 5.85; N 6.92 9.74 8.30; N 6.04 4.07 0.67; N 3.52 3.82 6.22; N 0.89 8.44 5.20; N 8.32 11.04 5.32; N 10.86 9.27 0.52; N 3.52 8.61 2.53; N 9.47 3.22 10.70; N 2.51 0.05 1.28; N 1.81 9.12 7.75; N 9.17 6.14 1.15; N 1.38 2.18 9.81; N 9.14 4.42 7.92; N 0.61 5.23 10.47; N 8.53 10.62 1.40; N 9.33 1.27 8.37; N 4.98 6.34 4.42; N 2.08 5.14 3.65; N 9.91 1.20 3.23; N 6.25 2.95 6.48; N 6.71 1.60 9.94; N 5.72 9.80 0.67; N 9.31 8.70 6.71; N 7.39 4.45 3.10; N 7.92 2.05 1.49; N 4.06 10.58 9.38; N 6.42 7.37 2.15; N 5.52 6.95 10.44; N 4.65 3.80 3.43; N 5.19 1.26 1.51; N 6.86 8.15 5.57; N 3.74 0.77 4.23; N 10.10 6.31 3.81; N 3.86 9.25 5.44; N 0.47 3.07 5.23; N 1.07 10.37 3.17; N 4.00 5.95 1.53; N 2.11 8.46 10.52; N 9.24 8.86 3.66; N 4.42 8.16 8.03; N 0.98 7.31 1.77; N 4.32 2.23 8.86; Ti 0.14 8.01 7.13; Ti 6.27 2.85 2.29; Ti 4.81 2.31 10.85; Ti 9.41 10.78 6.97; Ti 8.66 8.38 8.55; Ti 8.07 0.72 3.13; Ti 4.58 5.06 10.98; Ti 7.51 3.04 10.88; Ti 0.60 7.22 10.84; Ti 1.81 2.82 6.58; Ti 6.38 6.28 5.85; Ti 4.74 2.69 4.98; Ti 2.85 1.05 9.01; Ti 5.14 8.33 3.91; Ti 5.70 9.24 6.85; Ti 9.03 7.16 5.30; Ti 10.66 5.56 8.42; Ti 1.98 1.85 0.66; Ti 5.51 0.49 8.71; Ti 2.00 4.06 9.82; Ti 7.13 9.20 1.86; Ti 10.47 1.82 9.88; Ti 6.88 1.02 5.90; Ti 2.57 6.80 2.56; Ti 0.92 6.54 4.84; Ti 2.39 9.09 4.10; Ti 7.38 3.65 4.90; Ti 10.55 10.94 1.68; Ti 4.21 11.05 0.24; Ti 6.96 0.45 0.56; Ti 7.60 6.95 0.23; Ti 9.79 4.47 6.07; Ti 8.19 2.67 7.69; Ti 0.40 9.43 9.52; Ti 3.24 4.08 2.19; Ti 5.78 5.59 2.72; Ti 1.87 9.31 1.33; Ti 10.03 7.62 2.20; Ti 4.77 7.85 1.09; Ti 5.11 3.73 7.83; Ti 5.92 9.00 9.91; Ti 7.96 0.02 9.27"}], "run_times": ["r²SCAN relaxations of a host's cell, and its pressures in PBEsol and RPBE, in the DFT code, 3 runs (120 atoms): 38 to 47 s each on one H200.", "r²SCAN relaxations of a host's cell, and its pressures in PBEsol and RPBE, in the DFT code (120 atoms): 41 s on one H100.", "a search for open vacancies on the learned potential PET-MAD-S 1.6, 3 runs (120 atoms): 1,381 to 2,825 s each on 8 vCPUs (AMD EPYC, Intel Xeon).", "a search for paths on the learned potential PET-MAD-S 1.6, 3 runs (119 atoms): 1,816 to 2,186 s each on 4 vCPUs (Intel Xeon).", "r²SCAN relaxations and elastic bands in the DFT code, for a hop into a vacancy, 12 runs (119 atoms): 29 to 64 s each on one H200.", "searches for lower electronic states, and single points in r²SCAN, PBEsol and RPBE, in the DFT code, 2 runs (120 atoms): 34 to 71 s each on one H200.", "searches for lower electronic states, and single points in r²SCAN, PBEsol and RPBE, in the DFT code (120 atoms): 42 s on one H100.", "r²SCAN relaxations at two volumes in the DFT code (120 atoms): 16 s on one H100."]}